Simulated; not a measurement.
{"formula": "CaMgRh", "space_group": "P-62m", "property": "orbital make-up of the electronic states", "method": {"name": "r²SCAN, with Löwdin's projections of the states", "program": "our DFT code", "known_error": "In our tests on 61 crystals, our DFT code and VASP agreed within 0.05 eV on a centre and 1 point on a share nine times in ten, but another choice of orbitals often changes a share by 10 to 60% of itself, and typically moves a centre by 0.1 eV, or by 0.3 for an early metal's d and 0.7 for a metal's p."}, "notes": ["Our DFT code projects the states on free atoms' orbitals, made orthogonal by Löwdin's method, and our own script averages over energy, so counts and shares are approximate.", "A shell's centre is the mean energy of the middle 80% of its filled states, over all its element's atoms, and its marks are the means around their 10% and 90% points. Its count includes its share of the bonds, so a formally empty shell has one too.", "Energies are from the Fermi level, and states are counted down to −12 eV. A shell may have gaps between its marks, so its centre is a mean and needn't be a level. Weight in a distant band can pull a mark far out, and the centre too.", "Densities of states are of both spins, and are converged to about 5%, except beside narrow peaks and in dips. Those at the Fermi level are averaged over about 0.1 eV, so beside a steep edge they take in its tail.", "The empty d shell of Ca is projected on for the shares, and not for the counts.", "The d shell of Ca is wide enough to take in part of the neighbours' states, so its weight at the Fermi level can be too high."], "caution": "Some of these results are doubtful; see the notes after them.", "values": {"filled_shells": {"Rh 4d": {"electrons_per_atom": 9.1, "centre_eV": -1.68, "lower_mark_eV": -2.5, "upper_mark_eV": -1.1}}, "states_at_the_fermi_level_per_eV_per_atom": 0.41, "mean_states_per_eV_per_atom_in_ranges_from_the_fermi_level": {"−1.5 to 0 eV": 1.07, "−0.3 to 0 eV": 0.34, "0 to 0.3 eV": 0.45, "0 to 1.5 eV": 0.44}, "shares_at_the_fermi_level_percent": {"Rh 4d": 27, "Ca 3d": 22, "the rest": 50}, "states_at_the_fermi_level_per_eV_per_atom_of_its_element": {"Ca 3d": 0.28, "Rh 4d": 0.34}}, "structure": {"cell": {"a": 7.134, "c": 4.267}, "sites": [["Ca", "3f", 0.4171, 0, 0], ["Mg", "3g", 0.7561, 0, 0.5], ["Rh", "1a", 0, 0, 0], ["Rh", "2d", "1/3", "2/3", 0.5]], "relaxed_in": "r²SCAN", "starting_structure": "a calculated one from the Alexandria database"}, "ground_state": {"method": "r²SCAN", "program": "our DFT code", "energy_above_hull_meV_per_atom": 20, "magnetic_order": "none"}, "notes_on_the_results": {"notes": ["Within 1.5 eV of the Fermi level the density of states, per eV and atom and averaged over about 0.1 eV, is highest (3.47) at −1.35 eV. It stays above half of that from −2.08 to −1.18 eV, which reaches beyond those 1.5 eV. Within 1.5 eV of the Fermi level it is lowest (0.23) at −0.35 eV.", "The rest of the states lies in shells that aren't named, such as most elements' outer s, or in no orbital, as between the atoms. At the Fermi level it is so large that the named shells are a poor description. Most metals' empty p shells aren't projected on, so their neighbours' counts and shares take in part of that weight.", "The remaining notes are on the crystal's structure and ground state.", "Another structure of this formula, one from OQMD in space group Pnma, lies 13 meV per atom below the crystal."]}, "run_times": {"this_property": ["Our DFT code, r²SCAN single point with density of states, 2 runs (9 atoms, 288 k-points, 1,815-point k-mesh for the density of states): 21 to 24 s each on 16 vCPUs (AMD EPYC).", "Of these, the runs added for the analysis of the shells (methods run: r²SCAN) used 5.6 vCPU-minutes.", "Of these, the runs added for the analysis of the Fermi level (methods run: r²SCAN) used 6.4 vCPU-minutes.", "A calculation may also rest on runs that weren't added for it."]}}